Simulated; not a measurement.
{"conductor": "W (bcc)", "grain_boundary": "asymmetric 35.4° boundary (1 -4 1)/(-11 -4 5) (Σ27)", "guest": "C", "series": ["One C atom in each repeat of the asymmetric 35.4° boundary (1 -4 1)/(-11 -4 5) (Σ27) of W (bcc)"], "method_of_the_energies": "Plane-wave PAW DFT in our DFT code, at 0 K, without vibrations or spin–orbit coupling. The periodic cell has 244 atoms, and two boundaries about 15 Å apart, which an inversion makes alike. r²SCAN relaxed its atoms (to 0.015 eV/Å, on a coarser mesh, and without the program's test for saddles) and its third vector. The energies are single points on a mesh of 16 k-points in the whole zone, in a single layer along the normal, with a Gaussian smearing of 0.15 eV extrapolated to none, and with the search for lower electronic states on. Those in PBEsol and RPBE are on r²SCAN's structures, scaled evenly to each method's own bulk volume. The plane waves fade out smoothly around 540 eV in r²SCAN, 510 eV in PBEsol and 510 eV in RPBE. The segregation energy is the cost of moving the guest to the boundary from the perfect crystal, so a negative one favours the boundary. In the perfect crystal the guest has the lowest of 2 forms that r²SCAN relaxed, in holes that a learned potential proposed or in an atom's place. That cell is fixed, and has 144 sites and 64 k-points. Any of the host's atoms that are gained or lost count at the bulk's energy. The clean boundary has the same cutoffs and k-points.", "method_of_the_resistance": "Landauer transmission at zero bias between two semi-infinite perfect crystals, from plane-wave PAW DFT in our DFT code, in r²SCAN, PBEsol and LAK (the meta-GGA of Lebeda, Aschebrock and Kümmel), all on one structure. The junction's potential comes from a slab of 365 atoms, with about 15 Å or more of each crystal, k-points that span 38 Å or more, a Gaussian smearing of 0.1 eV and no search for lower electronic states. Each crystal's potential comes from a bulk run of its own. The plane waves fade out smoothly around 540 eV in r²SCAN, 510 eV in PBEsol and 570 eV in LAK. The conductance per area, G, is averaged over the electrons' energies at 300 K, with the atoms at rest, and is summed over 42 inequivalent k-points in r²SCAN, on a fixed mesh of 10×8. With G₁ and G₂ the perfect crystals' ballistic conductances, the specific resistance is 1/G − (1/G₁ + 1/G₂)/2, a formula that takes the arriving electrons' directions to be randomised. 1 fΩ m² is 10⁻¹⁵ Ω m². The junction is one boundary of the periodic cell, cut midway to the next on each side, and not relaxed again. The program's second, refined self-consistent run was left out.", "structure_found_by": "The clean boundary is the lowest that r²SCAN relaxed after a search on learned potentials. The learned potential PET-MAD relaxed one C atom in each of 226 of the boundary's holes, which gave 77 unlike sites that lie within 4 Å of its plane and beside a disturbed atom. This series takes that potential's three lowest, and others spread evenly over its ranks. This one was number 26 from the lowest, and r²SCAN relaxed it, with no annealing. The guests repeat with the cell.", "tests": "For three lone O and C atoms at such boundaries in Ru and Cu, finer meshes at the boundary changed the segregation energy by at most 0.025 eV (2.5%). A finer sum over k-points, with 15 Å of each crystal in place of 11, changed the added resistance by at most 3% of itself. Thicker grains weren't tested with a guest. Without one, grains about 1.7 times as thick changed the resistance by 7% in MoSi2, by 4% in Cu and by under 2% in seven other conductors. On 15 ordered grain boundaries in 11 conductors, 25 Å of each crystal in the slab changed the resistance by at most 0.5%. As a second code, SIESTA with TBtrans repeated 21 of our smaller general boundaries and faults in PBEsol, on the same structures and by the same formula. Of those, 9 had guests, and all were drawn at random. Our DFT code's whole resistance differed from SIESTA's by a median 0.9%, and by at most 19%.", "lab_check": "We found no usable measurement of what a known amount of an impurity adds to a boundary's resistance. On elemental metals' clean boundaries this method missed its lab check, as in earlier studies, since real polycrystals resisted up to several times as much. These energies haven't been compared with measurements.", "geometry": {"chosen": "At random, from the boundaries with unlike planes on the two sides that fit a small periodic cell, are turned by over 15° and lie over 10° from a symmetric one, leaving out those near Σ3 to Σ11. It stands for a general boundary, but isn't a draw from a real film's.", "lower grain": {"plane": "(1 -4 1)", "along_x": "[-1 -1 -3]"}, "upper grain": {"plane": "(-11 -4 5)", "along_x": "[-1 -1 -3]"}, "disorientation_deg": 35.4, "that_smallest_equivalent_rotation's_axis_from_the_boundary's_normal_deg": 18, "sigma": 27, "largest_strain_of_either_grain_in_the_plane_percent": 0.0, "r²SCAN_lattice_constants_A": [3.169, 3.169, 3.169]}, "guests_per_nm2": 0.78, "segregation_energy_eV": {"r²SCAN": -1.78, "PBEsol": -1.72, "RPBE": -1.64}, "resistance": {"r²SCAN": {"specific_resistance_fOhm_m2": 1.55, "conductance_per_fOhm_m2": 0.3679, "perfect_crystal's_ballistic_conductance_per_fOhm_m2": {"lower grain": 0.867, "upper grain": 0.846}, "percent_of_channels_reflected": {"lower grain": 57.6, "upper grain": 56.5}, "percent_that_must_reflect_for_want_of_a_channel_at_the_same_wavevector_of_this_cell": {"lower grain": 6.0, "upper grain": 3.0}, "change_in_the_resistance_on_every_other_k_point_percent": 0.7}, "PBEsol": {"specific_resistance_fOhm_m2": 1.45, "conductance_per_fOhm_m2": 0.398, "perfect_crystal's_ballistic_conductance_per_fOhm_m2": {"lower grain": 0.948, "upper grain": 0.93}, "percent_of_channels_reflected": {"lower grain": 58.0, "upper grain": 57.2}, "percent_that_must_reflect_for_want_of_a_channel_at_the_same_wavevector_of_this_cell": {"lower grain": 6.0, "upper grain": 4.0}, "change_in_the_resistance_on_every_other_k_point_percent": -1.0}, "LAK": {"specific_resistance_fOhm_m2": 1.75, "conductance_per_fOhm_m2": 0.3243, "perfect_crystal's_ballistic_conductance_per_fOhm_m2": {"lower grain": 0.764, "upper grain": 0.735}, "percent_of_channels_reflected": {"lower grain": 57.5, "upper grain": 55.9}, "percent_that_must_reflect_for_want_of_a_channel_at_the_same_wavevector_of_this_cell": {"lower grain": 7.0, "upper grain": 3.0}, "change_in_the_resistance_on_every_other_k_point_percent": 0.0}, "PBEsol+SOC": {"no_result": "It ran out of memory."}}, "its_range_across_methods_as_percent_of_their_mean": 19.1, "resistivity_that_one_such_boundary_across_a_line_every_10_nm_would_add_uOhm_cm": {"r²SCAN": 15.5, "PBEsol": 14.5, "LAK": 17.5}, "the_clean_boundary": {"r²SCAN_energy_J_m2": 2.85, "specific_resistance_fOhm_m2": {"r²SCAN": 1.45, "PBEsol": 1.36, "LAK": 1.66}}, "added_resistance": {"fOhm_m2": {"r²SCAN": 0.098, "PBEsol": 0.082, "LAK": 0.093}, "as_percent_of_the_clean": {"r²SCAN": 6.8, "PBEsol": 6.0, "LAK": 5.6}, "agreement": "Every method has the resistance rise.", "fOhm_m2_on_every_other_k_point": {"r²SCAN": 0.091, "PBEsol": 0.084, "LAK": 0.067}}, "the_boundary": {"about": "In r²SCAN, against the perfect crystal with as many atoms. An atom is disturbed if its dozen or so nearest neighbours lie, as a root mean square, over 0.27 Å from their places on either side. Those counts, the distances and the holes are of the host's atoms alone. A guest's neighbours reach to 1.25 times its shortest bond to another element, allowing for the atoms' sizes.", "guests": [{"height_over_the_boundary's_plane_A": -1.6, "neighbours_A": [["W", 2.05], ["W", 2.06], ["W", 2.08], ["W", 2.11], ["W", 2.15]], "Voronoi_volume_A3": 11.1, "Bader_charge_e": -1.5}], "the_guest_in_the_bulk": {"sort": "an added atom", "neighbours_A": [["W", 1.93], ["W", 1.93], ["W", 2.2], ["W", 2.2], ["W", 2.2], ["W", 2.2]], "Voronoi_volume_A3": 9.3, "Bader_charge_e": -1.73}, "farthest_that_a_host_atom_moved_A": 0.49, "with_the_guests": {"repeat's_area_A2": 127.8, "excess_volume_A3_per_A2": 0.33, "disturbed_atoms_per_nm2": 40.7, "thickness_of_their_layer_A": 7.9, "change_in_pairs_within_3.83_A_per_nm2": {"W–W": -11.0}, "shortest_distances_A": {"W–W": {"here": 2.54, "in_the_bulk": 2.74}}, "roomiest_hole's_distance_to_its_atoms_A": {"here": 2.12, "in_the_bulk": 1.77}}, "clean": {"repeat's_area_A2": 127.8, "excess_volume_A3_per_A2": 0.29, "disturbed_atoms_per_nm2": 37.6, "thickness_of_their_layer_A": 6.4, "change_in_pairs_within_3.83_A_per_nm2": {"W–W": -9.4}, "shortest_distances_A": {"W–W": {"here": 2.55, "in_the_bulk": 2.74}}, "roomiest_hole's_distance_to_its_atoms_A": {"here": 2.11, "in_the_bulk": 1.77}}}, "structure": {"repeat_in_the_plane_A": [[10.5103, 0.0, 0.0], [0.4777, 12.1613, 0.0]], "lower_crystal": {"fills_the_heights_below_A": -0.373, "vectors_A": [[-1.911, -4.0538, 0.0], [5.2552, 0.0, 0.0], [-2.8664, -1.126, 0.7469]], "atoms_A": [["W", 5.494, 6.081, 0.0]]}, "atoms_between_A": [["W", 2.153, 10.14, -0.023], ["W", 7.409, 10.14, -0.012], ["W", 5.494, 6.081, 0.0], ["W", 0.239, 6.081, 0.0], ["W", 3.579, 2.022, 0.012], ["W", 8.835, 2.021, 0.023], ["W", 4.546, 9.012, 0.727], ["W", 9.799, 9.011, 0.729], ["W", 0.709, 0.903, 0.758], ["W", 2.626, 4.952, 0.758], ["W", 7.88, 4.948, 0.763], ["W", 5.967, 0.901, 0.768], ["W", 1.683, 7.888, 1.468], ["W", 6.935, 7.883, 1.472], ["W", 3.579, 11.942, 1.485], ["W", 8.829, 11.938, 1.499], ["W", 5.013, 3.824, 1.511], ["W", 10.264, 3.823, 1.514], ["W", 4.067, 6.749, 2.225], ["W", 0.707, 10.821, 2.226], ["W", 9.321, 6.745, 2.228], ["W", 5.964, 10.827, 2.23], ["W", 2.139, 2.707, 2.255], ["W", 7.395, 2.703, 2.269], ["W", 3.114, 9.697, 2.948], ["W", 8.36, 9.69, 2.955], ["W", 1.19, 5.617, 2.992], ["W", 6.445, 5.617, 2.993], ["W", 4.524, 1.583, 3.005], ["W", 9.767, 1.587, 3.026], ["W", 10.77, 8.543, 3.679], ["W", 5.516, 8.55, 3.681], ["W", 1.664, 0.48, 3.72], ["W", 3.574, 4.495, 3.764], ["W", 8.826, 4.484, 3.775], ["W", 6.914, 0.476, 3.78], ["W", 2.636, 7.411, 4.426], ["W", 7.896, 7.403, 4.429], ["W", 9.758, 11.516, 4.488], ["W", 4.514, 11.521, 4.49], ["W", 0.692, 3.382, 4.521], ["W", 5.956, 3.384, 4.53], ["W", 1.646, 10.425, 5.158], ["W", 6.941, 10.407, 5.167], ["W", 10.284, 6.283, 5.223], ["W", 5.026, 6.283, 5.223], ["W", 3.048, 2.284, 5.247], ["W", 8.312, 2.245, 5.315], ["W", 4.12, 9.188, 5.81], ["W", 9.378, 9.183, 5.811], ["W", 2.162, 5.19, 6.0], ["W", 7.412, 5.193, 6.002], ["W", 5.385, 1.201, 6.027], ["W", 0.206, 1.144, 6.046], ["W", 6.516, 8.103, 6.622], ["W", 1.275, 8.121, 6.629], ["W", 9.768, 4.02, 6.805], ["W", 4.527, 4.01, 6.838], ["C", 1.789, 11.714, 6.871], ["W", 5.364, 11.155, 7.366], ["W", 3.618, 6.999, 7.428], ["W", 8.882, 6.992, 7.44], ["W", 10.389, 11.127, 7.457], ["W", 1.534, 3.005, 7.561], ["W", 2.817, 0.751, 7.563], ["W", 6.89, 2.98, 7.564], ["W", 7.543, 0.487, 7.648], ["W", 2.775, 10.136, 7.752], ["W", 7.968, 10.035, 7.78], ["W", 6.03, 5.939, 8.215], ["W", 0.786, 5.961, 8.226], ["W", 5.233, 8.833, 8.738], ["W", 10.515, 8.817, 8.745], ["W", 3.104, 4.546, 8.961], ["W", 9.929, 1.467, 8.963], ["W", 8.379, 4.563, 8.965], ["W", 4.9, 1.436, 9.035], ["W", 1.358, 11.276, 9.668], ["W", 6.637, 11.18, 9.703], ["W", 2.622, 8.755, 9.932], ["W", 7.901, 8.724, 9.967], ["W", 5.622, 4.158, 10.171], ["W", 0.37, 4.174, 10.191], ["W", 4.189, 6.596, 10.214], ["W", 9.461, 6.588, 10.237], ["W", 1.857, 1.89, 10.287], ["W", 7.16, 1.879, 10.345], ["W", 3.787, 11.708, 10.567], ["W", 9.04, 11.685, 10.601], ["W", 10.37, 9.395, 11.23], ["W", 5.106, 9.389, 11.233], ["W", 6.539, 7.012, 11.331], ["W", 1.293, 7.025, 11.332], ["W", 2.739, 4.73, 11.582], ["W", 7.995, 4.73, 11.595], ["W", 4.195, 2.416, 11.636], ["W", 9.456, 2.415, 11.637], ["W", 0.383, 0.124, 11.987], ["W", 5.638, 0.123, 12.003], ["W", 2.281, 9.942, 12.326], ["W", 7.538, 9.925, 12.35], ["W", 3.673, 7.583, 12.642], ["W", 8.932, 7.58, 12.653], ["W", 5.138, 5.243, 12.792], ["W", 10.401, 5.241, 12.796], ["W", 1.324, 2.919, 12.956], ["W", 6.578, 2.922, 12.96], ["W", 2.77, 0.621, 13.177], ["W", 8.027, 0.615, 13.189], ["W", 4.66, 10.468, 13.561], ["W", 9.918, 10.465, 13.565], ["W", 0.835, 8.111, 13.844], ["W", 6.086, 8.109, 13.844], ["W", 2.264, 5.782, 14.057], ["W", 7.519, 5.78, 14.058], ["W", 3.709, 3.451, 14.226], ["W", 8.969, 3.449, 14.23], ["W", 5.145, 1.142, 14.46], ["W", 10.404, 1.14, 14.462], ["W", 1.802, 10.972, 14.774], ["W", 7.054, 10.972, 14.78], ["W", 3.222, 8.65, 15.085], ["W", 8.478, 8.646, 15.089], ["W", 4.658, 6.317, 15.302], ["W", 9.917, 6.318, 15.306]], "upper_crystal": {"fills_the_heights_above_A": 15.394, "vectors_A": [[-5.2552, 0.0, 0.0], [-0.4777, -12.1613, 0.0], [1.4332, -2.3272, 0.249]], "atoms_A": [["W", 6.094, 3.988, 15.518]]}}, "run_times": ["relaxations of the guest in the boundary's holes, on the learned potential PET-MAD (244 atoms): 573 s on 32 vCPUs (AMD EPYC).", "r²SCAN relaxation of the boundary with its guest, in our DFT code (244 atoms): 265 s on 32 vCPUs (AMD EPYC).", "r²SCAN single points of the grains' perfect crystals, in our DFT code, 2 runs (1 atoms): 8 to 42 s each on 16 vCPUs (AMD EPYC).", "r²SCAN relaxation of the clean boundary, in our DFT code (242 atoms): 199 s on 32 vCPUs (AMD EPYC 9755).", "relaxations of the guest in the perfect crystal's holes, on the learned potential PET-MAD (145 atoms): 57 s on 32 vCPUs (AMD EPYC).", "r²SCAN relaxation of the guest in the perfect crystal, in our DFT code, 2 runs (144 to 145 atoms): 381 to 758 s each on 16 vCPUs (AMD EPYC, Intel Xeon).", "r²SCAN single point of the perfect supercell, in our DFT code (144 atoms): 247 s on 16 vCPUs (Intel Xeon).", "r²SCAN single point of the guest in the perfect crystal, in our DFT code (145 atoms): 94 s on one H100.", "r²SCAN single point of the perfect supercell, in our DFT code (144 atoms): 69 s on one H100.", "PBEsol relaxation of the bulk, in our DFT code (1 atoms): 9 s on one H200.", "PBEsol single point of the guest in the perfect crystal, in our DFT code (145 atoms): 56 s on one H100.", "PBEsol single point of the perfect supercell, in our DFT code (144 atoms): 40 s on one H100.", "RPBE relaxation of the bulk, in our DFT code (1 atoms): 7 s on one H200.", "RPBE single point of the guest in the perfect crystal, in our DFT code (145 atoms): 57 s on one H100.", "RPBE single point of the perfect supercell, in our DFT code (144 atoms): 38 s on one H100.", "r²SCAN single point of the bicrystal with its guests, in our DFT code (244 atoms): 104 s on one H100.", "PBEsol single point of the bicrystal with its guests, in our DFT code (244 atoms): 58 s on one H100.", "PBEsol single points of the grains' perfect crystals, in our DFT code (1 atoms): 43 s on 16 vCPUs (Intel Xeon).", "RPBE single point of the bicrystal with its guests, in our DFT code (244 atoms): 52 s on one H100.", "RPBE single points of the grains' perfect crystals, in our DFT code (1 atoms): 60 s on 16 vCPUs (AMD EPYC).", "r²SCAN single point of the bicrystal, in our DFT code (242 atoms): 110 s on one H100.", "PBEsol single point of the bicrystal, in our DFT code (242 atoms): 1,644 s on 32 vCPUs (AMD EPYC).", "RPBE single point of the bicrystal, in our DFT code (242 atoms): 2,799 s on 32 vCPUs (Intel Xeon).", "r²SCAN transmission in our DFT code (365 atoms): 11,353 s on 32 vCPUs (AMD EPYC).", "PBEsol transmission in our DFT code (365 atoms): 6,305 s on 32 vCPUs (AMD EPYC).", "LAK transmission in our DFT code (365 atoms): 32,805 s on 32 vCPUs (Intel Xeon).", "transmission in our DFT code, with no result as it ran out of memory, 6 runs: 222 to 426 s each on one H100.", "PBEsol+SOC transmission in our DFT code, in which at least one calculation stopped for want of memory, 6 runs: 4 to 1,640 s each on 32 vCPUs (AMD EPYC, Intel Xeon).", "r²SCAN transmission in our DFT code (364 atoms): 568 s on one H100.", "PBEsol transmission in our DFT code (364 atoms): 334 s on one H100.", "LAK transmission in our DFT code (364 atoms): 682 s on one H100.", "r²SCAN relaxation of the boundary with its guests taken out again, in our DFT code (242 atoms): 758 s on 32 vCPUs (Intel Xeon)."]}